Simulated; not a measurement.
{"formula": "K2Sn(NH2)6", "space_group": "R-3", "property": "point defect", "of": {"defect": "Eu on K's site"}, "method": {"name": "r²SCAN supercell at one k-point, searched from several starting structures in PBEsol, relaxed in VASP, given its energies by single points in our DFT code, corrected for its size, and set against HSE06's band edges", "program": "VASP 6.6.1 for the supercells' structures, with our DFT code for their energies, our DFT code for the band edges and the permittivity, and pydefect 0.10.1 for the correction", "known_error": "Levels of a 4f shell weren't checked against measurement, but in r²SCAN Eu's lay 1.1 and 2.9 eV nearer the valence band, in two crystals, than an empirical model of spectra puts them; formation energies were 0.5 eV off for Schottky and Frenkel pairs, nearly all in halides, and a like calculation of neutral oxygen vacancies was 0.8 eV off. All those tests but the oxygen vacancies' had VASP's energies for the supercells, and not our DFT code's. The cells weren't relaxed again in our DFT code, which would usually change the energies only slightly. A capture's relaxation and emission peak are more sensitive to that."}, "notes": ["Charges from +2 to 0 were calculated, in a supercell of 84 atoms whose images lie 9.9 Å apart. There, at one mean-value k-point, away from Γ, VASP relaxed eleven defect structures with PBEsol, and then, with r²SCAN, the best at each charge that the defect held. A relaxation stops, often at its first step in the second functional, once it is predicted to gain under 4 meV more in the first or 8 meV in the second, and that gain is counted. One that runs out of steps may have up to 50 meV left. The size correction (after Kumagai and Oba) uses a static permittivity of 4.7 to 5.3 by axis.", "Where Eu has a partly filled d or f shell, its levels are less sure, since r²SCAN misplaces such a shell. Spin–orbit coupling is left out, though it is strong in the f shell of Eu. No run was made at a negative charge, since the search stops where PBEsol shows no level of the defect's own for more electrons, so such a state isn't ruled out.", "The remaining notes are on the crystal's structure and ground state.", "The gap in r²SCAN is typically 20 to 30% too narrow, by our tests."], "values": {"host_band_gap_eV": 3.84, "stable_charges": [2, 1, 0], "further_charges_may_be_stable": true, "transition_levels": [{"charges": "+2/+1", "above_valence_band_eV": 0.84, "below_conduction_band_eV": 3.0}, {"charges": "+1/0", "above_valence_band_eV": 3.66, "below_conduction_band_eV": 0.18}], "formation_energy_with_fermi_level_at_valence_band_top_eV": {"+2": -3.05, "+1": -2.22, "0": 1.44}, "formation_energy_with_fermi_level_in_mid_gap_eV": -0.3, "growth_for_these_energies": {"chemical_potentials_from_elements_at_0_K_eV": {"Eu": -2.27, "K": -0.71}, "in_equilibrium_with": ["solid K₆Sn₂₅ from the Materials Project", "solid K(NH₃)₂NH₂ from the Materials Project", "solid KSn from the Materials Project", "solid Eu(NH₂)₂ (structure by analogy)"]}, "unpaired_electrons": {"+2": 6, "+1": 7, "0": 8}, "capture_of_a_carrier": {"charge_before": 2, "captures": "electron", "zero_phonon_line_eV": 3.0, "relaxation_energy_eV": null, "mean_phonon_energy_meV": null, "huang_rhys_factor": null, "classical_barrier_to_nonradiative_capture_eV": null, "emission_peak_if_radiative_eV": null, "emission_width_at_300_K_eV": null}}, "structure": {"cell": {"a": 6.317, "c": 20.026}, "sites": [["K", "6c", 0, 0, 0.178], ["Sn", "3a", 0, 0, 0], ["N", "18f", 0.003, 0.2795, 0.0657], ["H", "18f", 0.0421, 0.7636, 0.2957], ["H", "18f", 0.0692, 0.5534, 0.2584]], "relaxed_in": "r²SCAN", "starting_structure": "a calculated one from the Materials Project"}, "ground_state": {"method": "r²SCAN", "program": "our DFT code", "energy_above_hull_meV_per_atom": 0, "magnetic_order": "none"}, "notes_on_the_results": {"notes": ["Aligned by the mean electrostatic potential, HSE06's valence-band top lies 0.60 eV below r²SCAN's, and its conduction-band bottom 0.27 eV above r²SCAN's, whose gap is 2.96 eV with the supercell's settings. These values leave out spin–orbit coupling, which hardly changes the ground state's gap. Unless it is said below, a deep level stays put while those edges move, so its depth changes by that edge's shift.", "The formation energies and levels are from single points in our DFT code with r²SCAN, at the same k-point, on the structures that VASP relaxed: the perfect cell's and the defect's at charges of +2, +1 and 0. The elements' energies are our DFT code's too, as the chemical potentials are. The structures, the spins, the orbitals that decide which states count and the relaxation that follows a capture are VASP's. So are r²SCAN's own gap and band edges above.", "At a charge of +2, with six unpaired electrons and 95% of the atoms' spin on one Eu, it has 6 N at 2.54 to 2.57 Å and 9 H at 2.76 to 3.10 Å, where K had 6 N at 2.85 to 2.93 Å and 9 H at 2.87 to 3.46 Å. At a charge of +1, with seven unpaired electrons and 99% of the atoms' spin on one Eu, it has 6 N at 2.66 to 2.69 Å and 9 H at 2.81 to 3.21 Å, where K had 6 N at 2.85 to 2.93 Å and 9 H at 2.87 to 3.46 Å. At a charge of 0, with eight unpaired electrons and 95% of the atoms' spin on one Eu, it has 6 N at 2.66 to 2.72 Å and 9 H at 2.83 to 3.21 Å, where K had 6 N at 2.85 to 2.93 Å and 9 H at 2.87 to 3.46 Å.", "By these energies the crystal can't form from H₂ and N₂ at 1000 K and 1 bar (−0.71 eV for H and −1.03 eV for N), so the growth that needs the least of those gases is taken, whether or not it is the best.", "At a charge of +2 the defect can capture an electron from the conduction-band bottom, which frees 3.00 eV. The energy that the atoms then give to phonons is uncertain, since before they move the captured carrier may lie partly in a band, so it isn't given, and nor is what follows from it. Any error in HSE06's gap passes into these energies. Transitions within Eu's own d or f shells weren't calculated.", "With the Fermi level less than 2.22 eV above the valence-band top its energy is below zero, so it would form until it had pushed the Fermi level back.", "The size correction reaches 1.7 eV, so the energy at a charge of +2 is less sure. Each charge's spin was set by Hund's rule. Only the nearest neighbours are listed, so longer bonds may be left out. HSE06 often makes so wide a gap too narrow, by a few tenths of an eV or, in the widest, by over 2 eV, so levels may lie further from one edge or both than is given, and one just inside the true gap may be missed. The edges' error also passes into the formation energies of charged states, and of those with a shallow or localised carrier."]}, "run_times": {"this_property": ["Our DFT code, r²SCAN single point (21 atoms, 50 k-points): 6 s on 4 vCPUs (AMD EPYC).", "Our DFT code, HSE06 single point (21 atoms, 50 k-points): 31 s on 16 vCPUs (AMD EPYC).", "Our DFT code, r²SCAN single point with band energies (21 atoms, 98 k-points, bands at 4 k-points): 9 s on 4 vCPUs (AMD EPYC).", "Our DFT code, r²SCAN DFPT Γ-point phonons, permittivity and Born charges with their ground state (21 atoms, 81 k-points, further k-points of its own for the field's response): 32 s on 16 vCPUs (AMD EPYC).", "pydefect, finite-size charge corrections, 11 runs: 2 to 4 s each on 4 vCPUs (AMD EPYC), summing to 28 s.", "Our DFT code, r²SCAN single point, 4 runs (84 atoms, 1 k-point): from 15 s to 43 s (spin-polarised) on 4 vCPUs (Intel Xeon), summing to 2.4 min.", "Its runs, timed or not, include those on the perfect crystal, and any on an element, but not those behind its hull of competing phases."]}}